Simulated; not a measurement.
{"formula": "Nb12InSn3", "space_group": "Pmmm", "property": "Mössbauer parameters", "of": {"nucleus": "119Sn"}, "method": {"name": "r²SCAN", "program": "dft", "known_error": "In our tests its isomer shifts missed 27 measured ones by 0.12 mm/s on average, and its splittings were typically a quarter off, and too large for tin(II)."}, "notes": ["The parameters are for atoms at rest. Velocities are for the γ ray of 23.87 keV. The splitting has the sign of eQVzz, for the excited level's tabulated quadrupole moment Q of −132 mb (Stone, IAEA, INDC(NDS)-0833, 2021). A site's number counts its element's sites in the structure's order.", "The hyperfine field rests on the calculated magnetic order, leaves out its orbital and dipolar parts, and isn't given as a value. At Sb in Pd₂MnSb it was 15% too large (Phys. Rev. C 13, OSTI 7362589).", "The isomer shift is against CaSnO₃ or SnO₂, from the density at the nucleus by a straight line that is fitted to the measured shifts of 27 sites. How well it ranks similar crystals hasn't been tested.", "Spin–orbit coupling is left out, which can move the gradients at and beside In and Sn. In our tests it moved some heavy elements' by next to nothing, and Bi's in Bi₂Se₃ by over half.", "The gradients are those of the magnetic state, whose order, uneven filling of the orbitals or slight distortion can give a site a gradient or an asymmetry that the structure's symmetry forbids."], "caution": "The crystal's structure or ground state is in some doubt; see the notes after the results.", "structure": {"cell": {"a": 5.307, "b": 5.302, "c": 10.615}, "sites": [["Nb", "2i", 0.2488, 0, 0], ["Nb", "2j", 0.2485, 0, 0.5], ["Nb", "2r", 0, 0.5, 0.1247], ["Nb", "2r", 0, 0.5, 0.374], ["Nb", "4v", 0.5, 0.2489, 0.2506], ["In", "1f", 0.5, 0.5, 0], ["Sn", "1h", 0.5, 0.5, 0.5], ["Sn", "2q", 0, 0, 0.2502]], "relaxed_in": "r²SCAN", "starting_structure": "a calculated one from the Materials Project"}, "values": {"sites": {"Sn1": {"isomer_shift_mm_per_s": 1.39, "quadrupole_splitting_mm_per_s": -0.03, "Vzz_1e21_V_per_m2": 0.36, "asymmetry": 0.74, "Vzz_axis": "along a", "contact_hyperfine_field_T": null}, "Sn2": {"isomer_shift_mm_per_s": 1.4, "quadrupole_splitting_mm_per_s": 0.01, "Vzz_1e21_V_per_m2": -0.092, "asymmetry": 0.55, "Vzz_axis": "along b", "contact_hyperfine_field_T": null}}, "mean_isomer_shift_mm_per_s": 1.4}, "ground_state": {"method": "r²SCAN", "program": "dft", "energy_above_hull_meV_per_atom": 11, "magnetic_order": "ferromagnetic", "kind_of_order_is_decided_in_this_method": false}, "notes_on_the_results": {"notes": ["At Sn1 the calculation gives a contact hyperfine field of −3.8 T, counted as positive along the crystal's net spin moment.", "At Sn2 the calculation gives a contact hyperfine field of −5.4 T, counted as positive along the crystal's net spin moment.", "By Löwdin's projections, Sn1's valence shell holds 1.19 s and 3.01 p electrons, of which the p orbital along the axis of Vzz holds 1.00 electrons, and the two across it 1.00 each on average; Sn2's valence shell holds 1.19 s and 3.00 p electrons, of which the p orbital along the axis of Vzz holds 1.00 electrons, and the two across it 1.00 each on average. These counts move charge from anions to cations, so they compare only between sites with like neighbours, and to about 0.03 electron. In our tests an imbalance of under 0.2 electron followed the gradient poorly. In a few test crystals an s electron was worth about +3.6 mm/s of shift, and a p electron −0.4.", "The remaining notes are on the crystal's structure and ground state.", "The magnetic order is undecided, since the lowest states are too close to rank with confidence. DFT often gives a metal weak moments that the real one lacks, so this one's may not be real."]}, "run_times": {"this_property": ["r²SCAN single point with electric field gradients, 2 runs (16 atoms, spin-polarised): 52 s (294 k-points) and 72 s (648 k-points) on 16 vCPUs (AMD EPYC).", "r²SCAN single point (16 atoms, 294 k-points, spin-polarised): 56 s on 16 vCPUs (AMD EPYC).", "Together these used 48 vCPU-minutes."]}}